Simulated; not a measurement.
{"formula": "EuPO4", "space_group": "P2_1/c", "property": "a calculation that gave no result", "of": {"calculation": "magnetocrystalline anisotropy", "settings": {"functional": "r2SCAN", "self-consistent": true}}, "method": {"name": "magnetocrystalline anisotropy, for the crystal as relaxed in r²SCAN", "program": "dft"}, "notes": ["The remaining notes are on the crystal's structure and ground state.", "r²SCAN puts Eu's filled 4f levels too high, which narrows the gap of a compound of divalent Eu or closes it, and its volume can be 5% too small. It also binds trivalent Eu too weakly, by about 0.6 eV for each Eu atom beyond its usual error, in our test against measurement.", "Beside the open 4f shell of trivalent Ce, Eu or Yb, the gap in r²SCAN usually opens at the 4f levels, and was 4 to 8 times too narrow in our tests on five oxides.", "r²SCAN can choose the wrong magnetic order, or give one to a crystal that really has none."], "caution": "The crystal's structure or ground state is in some doubt; see the notes after the results.", "structure": {"cell": {"a": 6.365, "b": 6.909, "c": 8.056, "beta": 126.37}, "sites": [["Eu", "4e", 0.1841, 0.1581, 0.2788], ["P", "4e", 0.3099, 0.6626, 0.1969], ["O", "4e", 0.1196, 0.6641, 0.6168], ["O", "4e", 0.1882, 0.5052, 0.2502], ["O", "4e", 0.3395, 0.6031, 0.0278], ["O", "4e", 0.409, 0.2122, 0.1217]], "relaxed_in": "r²SCAN", "starting_structure": "a measured one from the Crystallography Open Database"}, "ground_state": {"method": "r²SCAN", "program": "dft", "energy_above_hull_meV_per_atom": 0, "magnetic_order": "ferromagnetic"}, "notes_on_the_results": {"notes": ["The anisotropy is not settled, since the spins' response to spin–orbit coupling comes out unstable. An unstable response may be the method's fault, or the calculated collinear order may be no minimum.", "The remaining notes are on the crystal's structure and ground state.", "Its Eu has a moment of about 6 μB, which marks it as trivalent, or nearly so. The real trivalent ion has no moment in its ground state, since its orbital moment, which is left out here, cancels its spin. r²SCAN also puts its one empty majority-spin 4f level at or just above the Fermi level, which closes any real gap or makes it far too narrow."]}, "run_times": {"this_calculation": ["r²SCAN single point with force-theorem magnetic anisotropy, stopped by an error, 3 runs (24 atoms, 60 k-points, spin-polarised): 91 s to 1.7 min each on 16 vCPUs (AMD EPYC), summing to 4.8 min."]}}